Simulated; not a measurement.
{"formula": "TaIrSe4", "space_group": "Cm", "property": "large polarons", "method": {"name": "r²SCAN+rVV10, by Fröhlich's model and Feynman's solution of it, from the band masses, the Born charges and the vibrations at Γ, with the response to a field in r²SCAN", "program": "dft", "known_error": "In our tests on six simple semiconductors and halides, the electrons' coupling lay within 20% of the value that follows from measurements in five (listed by Devreese, arXiv:cond-mat/0004497) and was half of it in CuCl (whose measured phonon we took from memory), and holes, edges of d or f bands and compounds of Pb, Bi or Po weren't tested."}, "notes": ["Spin–orbit coupling is left out. Where an edge is made of the levels of Ir or Ta or Se, other than s levels, it can change that carrier's mass severalfold, and the other values change with the mass.", "Masses are in electron masses, at the polar phonons' energy from each band edge, and α is the Fröhlich coupling. The model leaves out short-range forces, which can trap a carrier whatever its α.", "Here k is in the reciprocal vectors of the cell that is given.", "The remaining notes are on the crystal's structure and ground state.", "With spin–orbit coupling a gap in r²SCAN+rVV10 is usually too narrow, so it needn't be nearer the real one than the gap without."], "caution": "Some of these results are doubtful; see the notes after them.", "values": {"electron_frohlich_coupling": 0.352, "electron_polaron_binding_meV": 6.8, "electron_polaron_mass_m_e": 0.57, "hole_frohlich_coupling": 0.542, "hole_polaron_binding_meV": 11, "hole_polaron_mass_m_e": 1.3, "mean_longitudinal_polar_phonon_meV": 19}, "structure": {"cell": {"a": 12.976, "b": 3.595, "c": 5.847, "beta": 104.41}, "sites": [["Ir", "2a", 0, 0, 0], ["Ta", "2a", 0.4908, 0, 0.598], ["Se", "2a", 0.1027, 0, 0.4283], ["Se", "2a", 0.394, 0, 0.1318], ["Se", "2a", 0.6336, 0, 0.9621], ["Se", "2a", 0.8543, 0, 0.6221]], "relaxed_in": "r²SCAN+rVV10", "starting_structure": "a calculated one from the Alexandria database"}, "ground_state": {"method": "r²SCAN+rVV10", "program": "dft", "energy_above_hull_meV_per_atom": 10, "magnetic_order": "none"}, "notes_on_the_results": {"notes": ["ε∞ is 13.11 and ε₀ is 18.0, and 1/ε∞ − 1/ε₀, as a mean over directions, is 0.0173. The longitudinal polar modes that screen most lie between 13 and 25 meV.", "Electrons, at the zone-boundary point k = (0, 0, 0.5): the conductivity mass is 0.51, and α uses ⟨√m⟩² = 0.73. Summed over the polar modes, α is 0.35, and with a mean phonon of 19 meV the length √(ħ/2mω) is 16.4 Å. The polaron is bound by 6.8 meV, and its mass is 0.57. With the band's anisotropy, the coupling is taken to add to the polaron's mass as α = 0.63 would in a round band. By direction and band, the masses run from about 0.20 to 4.2 or more, so one mass stands for them only roughly.", "Holes, at a point near k = (0.09, 0.07, −0.07): the conductivity mass is 1.2, and α uses ⟨√m⟩² = 1.5. Summed over the polar modes, α is 0.54, and with a mean phonon of 19 meV the length √(ħ/2mω) is 11.4 Å. The polaron is bound by 10.6 meV, and its mass is 1.3. With the band's anisotropy, the coupling is taken to add to the polaron's mass as α = 0.71 would in a round band. By direction and band, the masses run from about 0.59 to 6.8 or more, so one mass stands for them only roughly.", "With so narrow a calculated gap, ε∞ and a light band's mass can be far off, and the polarons' values with them.", "The remaining notes are on the crystal's structure and ground state.", "The crystal lies 10 meV per atom above another structure of this formula, one built by analogy with a form of TaIrTe₄, in space group Pmn2_1.", "At its size, the gap in r²SCAN+rVV10 is typically 20 to 40% too narrow, by our tests, and can be under half the real one."]}, "run_times": {"this_property": ["r²SCAN+rVV10 finite-difference Γ-point phonons with their ground state (6 atoms, 336 k-points): 3.4 min on 16 vCPUs (Intel Xeon).", "r²SCAN DFPT permittivity and Born charges with their ground state (6 atoms, 336 k-points, 2,304-point k-mesh for the density and further k-points of its own for the field's response): 4.1 min on 16 vCPUs (AMD EPYC).", "r²SCAN+rVV10 single point with band energies, 5 runs (6 atoms, 200 k-points): from 12 s (bands at 20 k-points) to 20 s (bands at 105 k-points) on 4 vCPUs (Intel Xeon), summing to 72 s.", "r²SCAN+rVV10 single point with band energies (6 atoms, 200 k-points, bands at 393 k-points): 14 s on 16 vCPUs (Intel Xeon).", "Together these used 2.1 vCPU-hours."]}}